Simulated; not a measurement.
{"formula": "MgF2", "space_group": "P4_2/mnm", "property": "the elastic constants, and the bulk, shear and Young's moduli", "method": {"name": "small strains, starting from the crystal as relaxed in OFR2", "program": "VASP 6.6.1", "run_in": "OFR2", "as_run": ["VASP strained the relaxed crystal, in OFR2."], "in_general": "The cell is strained slightly along each independent direction, its atoms are relaxed, and the elastic constants are read from the stresses, in the ground state's own method and magnetic order. The moduli are Hill's means for a dense polycrystal at 0 K. They say how a perfect crystal gives at first, and nothing of when it yields or breaks. Our DFT code, VASP or ABINIT gives the forces and stresses, and our own scripts fit the constants to them. Outside our DFT code they also relax the atoms, and they correct VASP's stress for its cutoff."}, "notes": ["VASP strained the relaxed crystal, in OFR2."], "structure": {"cell": {"a": 4.606, "c": 3.039}, "sites": [["Mg", "2a", 0, 0, 0], ["F", "4f", 0.303, 0.303, 0]], "relaxed_in": "OFR2", "starting_structure": "a measured one from the Crystallography Open Database"}, "values": {"bulk_modulus_in_GPa": 105, "shear_modulus_in_GPa": 52, "Young's_modulus_in_GPa": 134}, "notes_on_the_results": {"notes": ["Elastic constants in GPa (atoms relaxed under strains of about 1%, x along a and y in the plane of a and b): C₁₁ = 138, C₁₂ = 97.5, C₁₃ = 67.6, C₃₃ = 203, C₄₄ = 55.7, C₆₆ = 101.", "A polycrystal, by Hill's mean: bulk modulus 105 GPa, shear modulus 52.0 GPa, Young's modulus 134 GPa, Poisson's ratio 0.29."]}, "run_times": {"this_calculation": ["The learned potential PET-OMat, finite-difference Hessian to precondition DFT's relaxation, 4 runs (6 atoms): 10 to 12 s each on 4 vCPUs (AMD EPYC), summing to 46 s.", "VASP, OFR2 relaxation in a fixed cell for the elastic constants, 4 runs (6 atoms, 300 k-points): from 46 s (2 steps) to 1.7 min (4 steps) on 16 vCPUs, summing to 4.8 min.", "Together these used 80 vCPU-minutes."]}}